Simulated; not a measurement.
{"formula": "NiPtZn2", "space_group": "P4/mmm", "property": "orbital make-up of the electronic states", "method": {"name": "r²SCAN, with Löwdin's projections of the states", "program": "our DFT code", "known_error": "In our tests on 61 crystals, our DFT code and VASP agreed within 0.05 eV on a centre and 1 point on a share nine times in ten, but another choice of orbitals often changes a share by 10 to 60% of itself, and typically moves a centre by 0.1 eV, or by 0.3 for an early metal's d and 0.7 for a metal's p."}, "notes": ["Our DFT code projects the states on free atoms' orbitals, made orthogonal by Löwdin's method, and our own script averages over energy, so counts and shares are approximate.", "A shell's centre is the mean energy of the middle 80% of its filled states, over all its element's atoms, and its marks are the means around their 10% and 90% points. Its count includes its share of the bonds, so a formally empty shell has one too.", "In our tests against measurement (in arXiv:1505.05245 and arXiv:2007.11150), r²SCAN put the d states of Zn and Cd 1.6 to 3.2 eV too high.", "Energies are from the Fermi level, and states are counted down to −12 eV, or −17 for Zn 3d. A shell may have gaps between its marks, so its centre is a mean and needn't be a level. Weight in a distant band can pull a mark far out, and the centre too.", "Densities of states are of both spins, and are converged to about 5%, except beside narrow peaks and in dips. Those at the Fermi level are averaged over about 0.1 eV, so beside a steep edge they take in its tail.", "These states are calculated without spin–orbit coupling, which would split Pt 5d."], "caution": "Some of these results are doubtful; see the notes after them.", "structure": {"cell": {"a": 3.866, "c": 3.473}, "sites": [["Ni", "1a", 0, 0, 0], ["Pt", "1c", 0.5, 0.5, 0], ["Zn", "2e", 0, 0.5, 0.5]], "relaxed_in": "r²SCAN", "starting_structure": "a calculated one from the Alexandria database"}, "values": {"filled_shells": {"Ni 3d": {"electrons_per_atom": 9.0, "centre_eV": -1.43, "lower_mark_eV": -3.3, "upper_mark_eV": -0.8}, "Pt 5d": {"electrons_per_atom": 9.3, "centre_eV": -3.63, "lower_mark_eV": -6.3, "upper_mark_eV": -1.5}, "Zn 3d": {"electrons_per_atom": 10.0, "centre_eV": -7.44, "lower_mark_eV": -7.9, "upper_mark_eV": -6.5}}, "states_at_the_fermi_level_per_eV_per_atom": 0.29, "mean_states_per_eV_per_atom_in_ranges_from_the_fermi_level": {"−1.5 to 0 eV": 1.31, "−0.3 to 0 eV": 0.32, "0 to 0.3 eV": 0.25, "0 to 1.5 eV": 0.29}, "shares_at_the_fermi_level_percent": {"Ni 3d": 39, "Pt 5d": 16, "Zn 3d": 2, "the rest": 43}, "states_at_the_fermi_level_per_eV_per_atom_of_its_element": {"Ni 3d": 0.46, "Pt 5d": 0.19, "Zn 3d": 0.009}}, "ground_state": {"method": "r²SCAN", "program": "our DFT code", "energy_above_hull_meV_per_atom": 12, "magnetic_order": "none"}, "repeats": [{"of": "the analysis of the shells", "report": ["Our own script projected VASP's r²SCAN states of our DFT code's structure on free atoms' orbitals, made orthogonal by Löwdin's method, so counts and shares are approximate.", "Filled states per atom, of the shells that this analysis covers, with their centre, and in brackets their mean energies around the 10% and the 90% mark: Ni 3d, 9.0 electrons at −1.42 eV (−3.25 to −0.79); Pt 5d, 9.3 electrons at −3.63 eV (−6.25 to −1.46); Zn 3d, 10.0 electrons at −7.45 eV (−7.95 to −6.53).", "Energies are from the Fermi level, and states are counted down to −12 eV, or −17 for Zn 3d. A shell may have gaps between its marks, and a little weight in a distant band can pull either one far out."]}, {"of": "the analysis of the Fermi level", "report": ["Our own script projected VASP's r²SCAN states of our DFT code's structure on free atoms' orbitals, made orthogonal by Löwdin's method, so counts and shares are approximate.", "States at the Fermi level, per eV and per atom of each element: Ni 3d 0.457, Pt 5d 0.186 and Zn 3d 0.009. So the states there are 40% Ni 3d, 16% Pt 5d, 1% Zn 3d and 43% in other orbitals.", "All the states, of both spins, per eV and atom: 0.288 at the Fermi level. Below it they average 0.318 over 0.3 eV and 1.314 over 1.5 eV, and above it 0.250 and 0.293.", "Within 1.5 eV of the Fermi level, and averaged over about 0.1 eV, that density is highest (3.20) at −1.20 eV, and stays above half of that from −1.48 to −0.93 eV. It is lowest (0.22) at +0.50 eV."]}], "notes_on_the_results": {"notes": ["Within 1.5 eV of the Fermi level the density of states, per eV and atom and averaged over about 0.1 eV, is highest (3.20) at −1.20 eV. It stays above half of that from −1.48 to −0.93 eV. Within 1.5 eV of the Fermi level it is lowest (0.22) at +0.50 eV.", "The rest of the states lies in shells that aren't named, such as most elements' outer s, or in no orbital, as between the atoms. At the Fermi level it is so large that the named shells are a poor description. Most metals' empty p shells aren't projected on, so their neighbours' counts and shares take in part of that weight.", "The remaining notes are on the crystal's structure and ground state.", "The crystal lies 12 meV per atom above another structure of this formula, one from OQMD in space group I4/mmm."]}, "run_times": {"this_property": ["Our DFT code, r²SCAN single point with density of states (4 atoms, 810 k-points, 5,491-point k-mesh for the density of states): 25 s on 4 vCPUs (Intel Xeon)."]}}